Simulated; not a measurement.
{"formula": "Sr5Co2N4", "space_group": "P4/ncc", "property": "electric field gradients and quadrupole couplings", "method": {"name": "r²SCAN", "program": "dft", "known_error": "In our tests on 74 crystals, none a known magnet or with a U, 83 quadrupole couplings lay typically 10% from the measured ones, but small ones can be far off, and in four salts with nearly degenerate d orbitals Fe's Mössbauer splittings were mostly 1.6 to 3 times too large."}, "notes": ["The gradients are for atoms at rest. Vzz is the tensor's principal value of largest size. A coupling is the size of eQVzz/h, for the isotope's tabulated quadrupole moment Q (Stone, IAEA, INDC(NDS)-0833, 2021). A site's number counts its element's sites in the structure's order.", "The gradients are those of the magnetic state, whose order, uneven filling of the orbitals or slight distortion can give a site a gradient or an asymmetry that the structure's symmetry forbids. Where it makes a site's atoms differ, the largest is given. An NQR line leaves out the hyperfine field of that order, which would split it.", "The remaining notes are on the crystal's structure and ground state.", "r²SCAN can choose the wrong magnetic order, or give one to a crystal that really has none."], "caution": "Some of these results are doubtful; see the notes after them.", "values": {"sites": {"Sr1": {"Vzz_1e21_V_per_m2": 14.5, "asymmetry": 0.0, "isotope": "87Sr", "quadrupole_coupling_size_MHz": 107, "highest_NQR_line_MHz": 17.9}, "Sr2": {"Vzz_1e21_V_per_m2": -6.98, "asymmetry": 0.57, "isotope": "87Sr", "quadrupole_coupling_size_MHz": 51.5, "highest_NQR_line_MHz": 8.35}, "Co": {"Vzz_1e21_V_per_m2": -3.63, "asymmetry": 0.89, "Vzz_axis": "towards a neighbouring N", "isotope": "59Co", "quadrupole_coupling_size_MHz": 36.8, "highest_NQR_line_MHz": 7.22}, "N": {"Vzz_1e21_V_per_m2": 2.07, "asymmetry": 0.55, "isotope": "14N", "quadrupole_coupling_size_MHz": 1.02, "highest_NQR_line_MHz": 0.906}}}, "structure": {"origin_choice": 2, "cell": {"a": 8.659, "c": 12.354}, "sites": [["Sr", "4c", 0.25, 0.25, 0.1542], ["Sr", "16g", 0.0765, 0.6324, 0.0987], ["Co", "8f", 0.0908, 0.9092, 0.25], ["N", "16g", 0.0479, 0.6415, 0.8873]], "relaxed_in": "r²SCAN", "starting_structure": "a measured one from the Crystallography Open Database"}, "ground_state": {"method": "r²SCAN", "program": "dft", "energy_above_hull_meV_per_atom": 0, "magnetic_order": "antiferromagnetic"}, "notes_on_the_results": {"notes": ["By Löwdin's projections, Co's d orbitals hold 7.60 electrons, and dxy + dx²−y² − (dxz + dyz)/2 − dz² is +0.90, with z along the axis of Vzz. These counts move charge from anions to cations, so they compare only between sites with like neighbours, and to about 0.03 electron. A positive imbalance makes Vzz more positive, but uneven p orbitals, which aren't counted, often outweigh it.", "Where the asymmetry is near 1, Vzz's sign and axis say little.", "The remaining notes are on the crystal's structure and ground state.", "Without a U, the gap in r²SCAN of a compound with moments on an open d shell can be several times too narrow."]}, "run_times": {"this_property": ["r²SCAN single point with electric field gradients (44 atoms, 75 k-points, spin-polarised): 1.9 min on 16 vCPUs (AMD EPYC).", "r²SCAN single point (44 atoms, 75 k-points, spin-polarised): 2.4 min on 16 vCPUs (AMD EPYC).", "Together these used 67 vCPU-minutes."]}}